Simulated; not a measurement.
{"formula": "Ba2MgAs2", "space_group": "Cmc2_1", "property": "point defect", "of": {"defect": "interstitial Ba"}, "method": {"name": "r²SCAN+rVV10 supercell at one k-point, searched from several starting structures in PBEsol, corrected for its size, and set against HSE06's band edges", "program": "VASP 6.6.1, with our DFT code for the band edges and the permittivity, and pydefect 0.10.1 for the correction"}, "notes": ["Charges from +2 to 0 were calculated, in a supercell of 50 atoms whose images lie 12.1 Å apart. There, at one mean-value k-point, away from Γ, VASP relaxed six defect structures with PBEsol, and then, with r²SCAN+rVV10, the best at each charge that the defect held. A relaxation stops, often at its first step in the second functional, once it is predicted to gain under 4 meV more in the first or 8 meV in the second, and that gain is counted. One that runs out of steps may have up to 50 meV left. The size correction (after Kumagai and Oba) uses a static permittivity of 15.2 to 15.7 by axis.", "Only its likeliest places were calculated, so a lower one may have been missed. Only the nearest neighbours are listed, so longer bonds may be left out.", "The remaining notes are on the crystal's structure and ground state.", "The gap in r²SCAN+rVV10 is typically 20 to 30% too narrow, by our tests."], "caution": "Some of these results are doubtful; see the notes after them.", "values": {"host_band_gap_eV": 1.46, "stable_charges": [2, 1, 0], "further_charges_may_be_stable": true, "transition_levels": [{"charges": "+2/+1", "above_valence_band_eV": 1.25, "below_conduction_band_eV": 0.21}, {"charges": "+1/0", "above_valence_band_eV": null, "below_conduction_band_eV": null}], "formation_energy_with_fermi_level_at_valence_band_top_eV": {"+2": -0.28, "+1": 0.97, "0": null}, "formation_energy_with_fermi_level_in_mid_gap_eV": 1.18, "growth_for_these_energies": {"favours_the_defect": "most", "chemical_potentials_from_elements_at_0_K_eV": {"Ba": -0.45}, "in_equilibrium_with": ["solid Ba₂₀As₁₃ from the Materials Project", "solid Ba₂Mg₁₇ from the Materials Project"]}, "opposite_growth": {"chemical_potentials_from_elements_at_0_K_eV": {"Ba": -1.54}, "in_equilibrium_with": ["solid BaMg₂As₂ from the Materials Project", "solid Ba₅As₄ (structure by analogy)"], "adds_to_formation_energy_eV": 1.08}, "unpaired_electrons": {"+2": 0, "+1": 1}, "capture_of_a_carrier": {"charge_before": 1, "captures": "hole", "zero_phonon_line_eV": 1.25, "relaxation_energy_eV": 0.24, "mean_phonon_energy_meV": 16, "huang_rhys_factor": 14.9, "classical_barrier_to_nonradiative_capture_eV": 1.09, "emission_peak_if_radiative_eV": 1.01, "emission_width_at_300_K_eV": 0.26}}, "structure": {"cell": {"a": 4.58, "b": 17.3, "c": 8.138}, "sites": [["Ba", "4a", 0, 0.0422, 0], ["Ba", "4a", 0, 0.2037, 0.3275], ["Mg", "4a", 0, 0.4072, 0.1411], ["As", "4a", 0, 0.168, 0.7135], ["As", "4a", 0, 0.4437, 0.8031]], "relaxed_in": "r²SCAN+rVV10", "starting_structure": "a calculated one from the Open Quantum Materials Database"}, "ground_state": {"method": "r²SCAN+rVV10", "program": "our DFT code", "energy_above_hull_meV_per_atom": 0, "magnetic_order": "none"}, "notes_on_the_results": {"notes": ["Aligned by the mean electrostatic potential, HSE06's valence-band top lies 0.23 eV below r²SCAN+rVV10's, and its conduction-band bottom 0.12 eV above r²SCAN+rVV10's, whose gap is 1.11 eV with the supercell's settings. Unless it is said below, a deep level stays put while those edges move, so its depth changes by that edge's shift.", "The level (+1/0) isn't given: a further electron may well be held like the one before it, but this method can't show how deeply. It isn't known whether the defect can turn negative.", "At a charge of +2, it has 4 As at 3.08 to 3.23 Å, 3 Ba at 3.33 to 3.46 Å and 1 Mg at 3.39 Å, and one Ba atom has moved 0.8 Å away from it. At a charge of +1, with one unpaired electron and 35% of the atoms' spin on one Ba, it has 4 As at 3.06 to 3.38 Å, 5 Ba at 3.33 to 3.64 Å and 1 Mg at 3.53 Å, and one Ba atom has moved 0.7 Å away from it.", "From its element at 0 K, whatever else that would form, it costs 0.45 eV less.", "At a charge of +1 the defect can capture a hole from the valence-band top, which frees 1.25 eV. The atoms then move, by 3.3 amu^½ Å in mass-weighted distance, and give 0.24 eV to phonons, so the emission peaks at 1.01 eV. Of that relaxation, 0.10 eV is the correction for the cell's size, mostly for the ions' polarisation beyond it. The motion and its forces are only those within the cell. By the forces that set off that motion, the phonons' mean energy is 16 meV, and so the Huang–Rhys factor is 15. That makes the band 0.14 eV wide at half its height in the cold, and 0.26 eV at 300 K. The two states' parabolas cross 1.1 eV up, which is the classical barrier to capture without light. Any error in HSE06's gap passes into these energies. Stiff modes rule the phonons' mean energy, so the Huang–Rhys factor is a lower bound. In our tests in GaN, this method's emission peaks were 0.15 to 0.9 eV too low.", "These further numbers aren't settled. By r²SCAN+rVV10's own states, at +2, +1 and 0, (+1/0) lies 0.32 eV inside the conduction band. A carrier in a wide orbital is counted from its band edge there, and moves with it from r²SCAN to HSE06. The energy of so spread an electron depends on the cell. At its one k-point, the perfect crystal's lowest empty level lies 0.39 eV above the conduction-band bottom.", "These numbers aren't settled, and are only for information. With the Fermi level at the valence-band top, the formation energy came out at 2.41 eV or less at a charge of 0. A bound isn't a run's energy, but that of the next charge with a weakly bound carrier added.", "With the Fermi level less than 0.14 eV above the valence-band top its energy is below zero, so it would form until it had pushed the Fermi level back.", "Another form of this crystal is 2 meV per atom lower, so this one may be unstable to a distortion that this supercell can't hold."], "on_the_method": {"known_error": "This sort of defect wasn't checked systematically, but donors' levels deeper than 0.1 eV were 0.4 eV from measured ones on average, and anion vacancies' 0.6 eV; formation energies were 0.5 eV off for Schottky and Frenkel pairs, nearly all in halides, and a like calculation of neutral oxygen vacancies was 0.8 eV off."}}, "run_times": {"this_property": ["Our DFT code, r²SCAN single point, 2 runs (10 atoms): 12 s (36 k-points) and 25 s (144 k-points) on 4 vCPUs (AMD EPYC).", "Our DFT code, r²SCAN single point with band energies, 2 runs (10 atoms, 36 k-points): 18 s (bands at 17 k-points) and 36 s (bands at 62 k-points) on 4 vCPUs (AMD EPYC).", "Our DFT code, HSE06 single point with band energies (10 atoms, 48 k-points, bands at 2 k-points): 2.8 min on 16 vCPUs (AMD EPYC).", "Our DFT code, r²SCAN single point with band energies (10 atoms, 80 k-points, bands at 4 k-points): 18 s on 4 vCPUs (AMD EPYC).", "Our DFT code, r²SCAN DFPT Γ-point phonons, permittivity and Born charges with their ground state (10 atoms, 80 k-points, further k-points of its own for the field's response): 79 s on 16 vCPUs (AMD EPYC).", "pydefect, finite-size charge corrections, 8 runs: 2 to 3 s each on 4 vCPUs, summing to 17 s.", "Its runs, timed or not, include those on the perfect crystal, and any on an element, but not those behind its hull of competing phases."]}}